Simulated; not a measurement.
{"formula": "Ba2MgSn3", "space_group": "Cm", "property": "orbital make-up of the electronic states", "method": {"name": "r²SCAN, with Löwdin's projections of the states", "program": "our DFT code", "known_error": "In our tests on 61 crystals, our DFT code and VASP agreed within 0.05 eV on a centre and 1 point on a share nine times in ten, but another choice of orbitals often changes a share by 10 to 60% of itself, and typically moves a centre by 0.1 eV, or by 0.3 for an early metal's d and 0.7 for a metal's p."}, "notes": ["Our DFT code projects the states on free atoms' orbitals, made orthogonal by Löwdin's method, and our own script averages over energy, so counts and shares are approximate.", "A shell's centre is the mean energy of the middle 80% of its filled states, over all its element's atoms, and its marks are the means around their 10% and 90% points. Its count includes its share of the bonds, so a formally empty shell has one too.", "Energies are from the Fermi level, and states are counted down to −17 eV. A shell may have gaps between its marks, so its centre is a mean and needn't be a level. Weight in a distant band can pull a mark far out, and the centre too.", "Densities of states are of both spins, and are converged to about 5%, except beside narrow peaks and in dips. Those at the Fermi level are averaged over about 0.1 eV, so beside a steep edge they take in its tail.", "The rest of the states lies in shells that aren't named, such as most elements' outer s, or in no orbital, as between the atoms. Most metals' empty p shells aren't projected on, so their neighbours' counts and shares take in part of that weight.", "The empty d shell of Ba is projected on for the shares, and not for the counts.", "The d shell of Ba is wide enough to take in part of the neighbours' states, so its weight at the Fermi level can be too high.", "These states are calculated without spin–orbit coupling, which would split Ba 5p and Sn 5p."], "caution": "The crystal's structure or ground state is in some doubt; see the notes after the results.", "values": {"filled_shells": {"Ba 5p": {"electrons_per_atom": 6.0, "centre_eV": -14.21, "lower_mark_eV": -14.3, "upper_mark_eV": -14.1}, "Sn 5s": {"electrons_per_atom": 1.6, "centre_eV": -7.41, "lower_mark_eV": -9.1, "upper_mark_eV": -4.2}, "Sn 5p": {"electrons_per_atom": 3.5, "centre_eV": -2.11, "lower_mark_eV": -5.5, "upper_mark_eV": -0.8}}, "states_at_the_fermi_level_per_eV_per_atom": 0.099, "mean_states_per_eV_per_atom_in_ranges_from_the_fermi_level": {"−1.5 to 0 eV": 0.5, "−0.3 to 0 eV": 0.15, "0 to 0.3 eV": 0.2, "0 to 1.5 eV": 0.51}, "shares_at_the_fermi_level_percent": {"Sn 5p": 44, "Ba 5d": 37, "Sn 5s": 10, "the rest": 9}, "states_at_the_fermi_level_per_eV_per_atom_of_its_element": {"Ba 5d": 0.11, "Sn 5s": 0.02, "Sn 5p": 0.087}}, "structure": {"cell": {"a": 13.345, "b": 4.881, "c": 8.41, "beta": 129.14}, "sites": [["Ba", "2a", 0, 0, 0], ["Ba", "2a", 0.4908, 0, 0.476], ["Mg", "2a", 0.2321, 0, 0.898], ["Sn", "2a", 0.2184, 0, 0.5497], ["Sn", "2a", 0.727, 0, 0.0526], ["Sn", "2a", 0.7979, 0, 0.4586]], "relaxed_in": "r²SCAN", "starting_structure": "a calculated one from the Alexandria database"}, "ground_state": {"method": "r²SCAN", "program": "our DFT code", "energy_above_hull_meV_per_atom": 58, "magnetic_order": "none"}, "notes_on_the_results": {"notes": ["Within 1.5 eV of the Fermi level the density of states, per eV and atom and averaged over about 0.1 eV, is highest (0.87) at −1.20 eV. It stays above half of that from −1.43 to −0.58 eV. Within 1.5 eV of the Fermi level it is lowest (0.093) at −0.05 eV.", "The remaining notes are on the crystal's structure and ground state.", "The ground state's bands, in r²SCAN, touch or overlap only slightly, and that functional can close a real gap."]}, "run_times": {"this_property": ["Our DFT code, r²SCAN single point with density of states, 2 runs (6 atoms, 9×9×9 k-mesh, 16×16×16 k-mesh for the density of states): 1.9 to 2.4 min each on 16 vCPUs (AMD EPYC).", "Of these, the runs added for the analysis of the shells (methods run: r²SCAN) used 31 vCPU-minutes.", "Of these, the runs added for the analysis of the Fermi level (methods run: r²SCAN) used 38 vCPU-minutes.", "A calculation may also rest on runs that weren't added for it."]}}